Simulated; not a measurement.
{"formula": "Ca2AgAu4Si3", "space_group": "P-4m2", "property": "plasma frequency and Fermi velocity", "method": {"name": "r²SCAN", "program": "The DFT code and BoltzTraP2 26.3.1", "known_error": "In our tests on 28 metals, its plasma frequencies missed the measured ones by 13% in the median and were mostly too high, most of all in the magnets Fe and FeSn, at 1.7 and 2.6 times the measured."}, "notes": ["BoltzTraP2 interpolated the bands from 1650 irreducible k-points. The sums over the Fermi surface are at 300 K, without spin–orbit coupling. The plasma frequency is Drude's, unscreened. All electrons are taken to have one mean free path λ, which isn't calculated. Correlations that make electrons heavier are left out."], "structure": {"cell": {"a": 4.329, "c": 10.508}, "sites": [["Ca", "2g", 0, 0.5, 0.2535], ["Ag", "1a", 0, 0, 0], ["Au", "1c", 0.5, 0.5, 0.5], ["Au", "1d", 0, 0, 0.5], ["Au", "2g", 0, 0.5, 0.8532], ["Si", "1b", 0.5, 0.5, 0], ["Si", "2g", 0, 0.5, 0.628]], "relaxed_in": "r²SCAN", "starting_structure": "a calculated one from the Alexandria database"}, "values": {"plasma_frequency_eV": 5.1, "rms_fermi_velocity_1e5_m_per_s": 7.58, "resistivity_times_mean_free_path_1e-16_ohm_m2": 15.1, "lowest_plasma_frequency_eV": 4.74, "highest_plasma_frequency_eV": 5.27, "resistivity_times_mean_free_path_along_best_axis_1e-16_ohm_m2": 13.8, "resistivity_times_mean_free_path_along_worst_axis_1e-16_ohm_m2": 18.6}, "ground_state": {"method": "r²SCAN", "program": "dft", "energy_above_hull_meV_per_atom": 59, "magnetic_order": "none"}, "notes_on_the_results": {"notes": ["The plasma frequency is 5.27 eV in the ab plane and 4.74 along c, with a root mean square of 5.10. On their own k-mesh, these sums have 0.34 states per eV and atom at the Fermi level.", "The resistivity times λ is 13.8 × 10⁻¹⁶ Ω m² in the ab plane and 18.6 along c, with a harmonic mean of 15.1."]}, "run_times": {"this_property": ["r²SCAN single point with band energies (10 atoms, 256 k-points, bands at 50 k-points): 24 s on 4 vCPUs (AMD EPYC).", "r²SCAN single point with band energies, 9 runs (10 atoms, 256 k-points): from 15 s (bands at 115 k-points) to 41 s (bands at 825 k-points) on 16 vCPUs (AMD EPYC), summing to 4.5 min.", "BoltzTraP2, band interpolation and Boltzmann transport, 5 runs (10 atoms, 7 bands): from 8 s (50 irreducible k-points) to 24 s (1,650 irreducible k-points) on 4 vCPUs (AMD EPYC), summing to 63 s.", "Together these used 78 vCPU-minutes."]}}